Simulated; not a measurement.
{"material": "amorphous Si₅₉Al₄₁ oxynitride with 49% N", "family": "silicate glasses and oxynitrides", "design": {"base": "Si", "second": "Al", "second_percent": 41, "third": null, "third_percent": 0, "fourth": null, "fourth_percent": 0, "nitrogen": 49}, "nominal_atomic_percent": {"Al": 16.79, "N": 28.93, "O": 30.11, "Si": 24.16}, "method": "One cell of this glass, which learned potentials quenched from the melt and DFT then relaxed. One cell's values scatter about the glass's. Springs kept the hot anions from pairing. So fast a quench leaves more disorder than a real glass has, and the composition may really crystallise or unmix. VASP then calculated the cells in r²SCAN+rVV10 at one k-point, without spin. A cell counts as relaxed if no force is over 0.15 eV/Å. A learned potential proposes how the ions follow a strain or a field, and directions in which it slides are pinned. That can leave one cell's modulus a fifth too high. The moduli are Voigt's averages, an upper bound. Neighbours are counted within 1.32 times the cation's usual distance to its three nearest anions, and their means are over the cations. The mean bond length averages each kind of bond's median. The formation energy is from the elements' crystals and molecules, whose runs had their own cutoff and k-meshes, with no correction. The electrons' responses are plain r²SCAN's. The spectrum is of independent electrons on a finer mesh, with the empty bands raised by HSE06's shift. Tauc's line is fitted where α is 30,000 to 200,000 per cm, and no gap is given where it ends well below the cells' lowest transitions. The index is at 633 nm, from ε∞ in a finite field, with that spectrum's dispersion.", "check_against_measurements": {"summary": "Against measurements on dense films and bulk glasses of oxides and oxynitrides, this method's mean error, and its root-mean-square error in a change, were: density 1% low and 5% (45 cases); Young's modulus 18% low and 21% (29 cases); index 1% high and 3% (34 cases); dielectric constant κ 3% low and 37% (76 cases); Tauc gap 13% low and 23% (31 cases, and 1 with no value). Over amorphous materials of all sorts, they were 1% high and 2% for 50 bond lengths, and 1% high and 13% for 53 coordination numbers. No formation energy or thermal conductivity was compared.", "properties": {"density": {"bar": "met", "least_change_taken_as_resolved": "12%"}, "Young's modulus": {"bar": "missed, with an error in a change of 21% (23% among films), against a bar of 11% and 64% for predicting no change", "least_change_taken_as_resolved": "26%"}, "refractive index": {"bar": "missed, with an error in a change of 4.1% among films, against a bar of 3.5% and 19% for predicting no change", "least_change_taken_as_resolved": "7%"}, "dielectric constant κ": {"bar": "missed, with an error in a change of 37% (45% among films), against a bar of 15% and 90% for predicting no change", "least_change_taken_as_resolved": "57%"}, "Tauc gap": {"bar": "missed, with an error in a change of 23%, against a bar of 9% and 39% for predicting no change", "least_change_taken_as_resolved": "26%"}, "mean bond length": {"bar": "missed, with an error in a change of 2.7% among films, against a bar of 2% and 22% for predicting no change", "least_change_taken_as_resolved": "4%"}, "mean coordination number": {"bar": "missed, with an error in a change of 13% (15% among films), against a bar of 10% and 69% for predicting no change", "least_change_taken_as_resolved": "17%"}}}, "atoms_in_the_cell": {"Al": 17, "N": 29, "O": 30, "Si": 24}, "density_g_per_cm3": 3.111, "youngs_modulus_gpa": 196.768, "mean_coordination": 4.122, "mean_bond_length_angstrom": 1.77, "formation_energy_ev_per_atom": -2.07, "bulk_modulus_gpa": 138.13, "shear_modulus_gpa": 77.923, "failures": [], "structure_from_the_learned_potential": {"cubic_cell_side_angstrom": 10.276, "positions_angstrom": {"Al": [[6.584, 3.586, 7.382], [8.779, 8.805, 10.203], [4.875, 10.216, 5.106], [2.141, 5.577, 0.866], [3.809, 8.744, 7.734], [3.103, 3.838, 2.978], [0.308, 0.708, 9.769], [9.596, 2.068, 6.907], [0.918, 1.414, 2.175], [3.227, 3.649, 9.034], [1.181, 8.453, 8.668], [2.158, 1.174, 7.554], [7.974, 0.938, 1.591], [8.518, 4.136, 8.957], [6.767, 9.331, 6.72], [3.456, 0.17, 10.209], [3.037, 10.24, 2.921]], "N": [[1.226, 4.308, 1.939], [9.213, 3.751, 0.273], [5.648, 6.527, 9.183], [5.312, 6.398, 3.711], [3.002, 8.389, 2.363], [7.803, 7.404, 3.094], [4.218, 7.15, 6.799], [5.324, 2.495, 6.812], [5.049, 10.05, 6.96], [1.599, 9.6, 10.116], [8.189, 2.61, 7.969], [5.329, 7.411, 1.446], [8.707, 0.5, 10.128], [1.318, 5.992, 6.201], [2.814, 1.989, 6.013], [4.059, 4.107, 4.691], [2.149, 9.565, 7.228], [4.394, 9.048, 9.48], [6.781, 5.179, 1.321], [4.999, 1.465, 4.131], [3.486, 1.634, 8.83], [0.657, 0.81, 5.185], [8.687, 2.143, 5.186], [1.003, 3.789, 4.598], [1.059, 1.956, 0.497], [2.305, 1.957, 3.231], [9.629, 8.169, 8.704], [8.945, 4.106, 3.026], [0.145, 6.413, 3.63]], "O": [[9.811, 8.5, 1.545], [7.187, 9.899, 2.426], [1.444, 7.114, 0.668], [7.962, 0.065, 7.452], [6.77, 4.13, 4.523], [3.19, 9.775, 4.691], [3.227, 4.671, 7.62], [0.458, 3.436, 7.225], [9.298, 7.361, 6.104], [1.065, 8.445, 4.932], [8.666, 5.653, 8.138], [4.425, 3.221, 2.067], [1.704, 4.37, 9.796], [8.784, 9.621, 4.469], [6.656, 4.158, 9.101], [0.418, 1.136, 8.055], [6.645, 2.021, 1.777], [4.277, 4.484, 10.16], [4.171, 0.63, 1.607], [9.218, 6.069, 1.283], [6.359, 9.15, 4.908], [7.104, 8.512, 10.146], [1.324, 10.009, 2.367], [6.028, 5.224, 6.557], [3.267, 5.659, 2.244], [2.285, 7.128, 8.418], [7.057, 7.627, 7.243], [9.448, 1.236, 2.728], [6.165, 1.181, 9.08], [9.12, 4.71, 5.64]], "Si": [[0.368, 7.052, 5.227], [7.761, 1.078, 8.732], [4.33, 2.572, 5.396], [0.623, 3.538, 0.508], [5.769, 5.101, 10.133], [7.494, 8.995, 3.679], [5.155, 1.859, 2.408], [2.782, 6.161, 7.208], [6.455, 6.552, 2.39], [4.989, 1.248, 7.93], [5.431, 5.057, 4.77], [1.562, 8.612, 1.353], [8.412, 4.642, 1.484], [1.689, 2.194, 4.767], [4.045, 7.085, 2.53], [1.765, 9.714, 5.57], [9.391, 0.852, 4.371], [8.332, 3.703, 4.569], [0.288, 4.685, 3.286], [8.784, 7.175, 7.641], [9.383, 7.163, 2.443], [0.461, 4.514, 6.059], [5.563, 8.02, 10.13], [5.662, 6.584, 7.485]]}}, "structure_relaxed_by_dft": {"cubic_cell_side_angstrom": 10.253, "positions_angstrom": {"Al": [[6.536, 3.597, 7.394], [8.762, 8.773, 10.177], [4.865, 10.183, 5.081], [2.314, 5.503, 0.795], [3.794, 8.718, 7.714], [3.102, 3.837, 2.977], [0.307, 0.693, 9.748], [9.556, 2.075, 6.91], [0.907, 1.4, 2.171], [3.171, 3.656, 9.002], [1.182, 8.437, 8.629], [2.131, 1.199, 7.524], [7.961, 0.931, 1.592], [8.416, 4.144, 8.993], [6.756, 9.328, 6.692], [3.443, 0.176, 10.18], [3.019, 10.243, 2.916]], "N": [[1.273, 4.291, 1.901], [9.16, 3.711, 0.293], [5.644, 6.517, 9.156], [5.32, 6.429, 3.736], [3.028, 8.395, 2.391], [7.799, 7.382, 3.083], [4.228, 7.144, 6.755], [5.322, 2.483, 6.786], [5.033, 10.035, 6.935], [1.611, 9.568, 10.078], [8.144, 2.635, 7.976], [5.302, 7.356, 1.428], [8.685, 0.495, 10.11], [1.343, 5.971, 6.172], [2.82, 1.984, 5.989], [4.077, 4.096, 4.666], [2.142, 9.553, 7.219], [4.387, 9.038, 9.449], [6.737, 5.152, 1.343], [4.998, 1.457, 4.104], [3.469, 1.657, 8.81], [0.66, 0.797, 5.169], [8.659, 2.133, 5.195], [1.041, 3.786, 4.558], [1.046, 1.949, 0.493], [2.313, 1.923, 3.215], [9.613, 8.141, 8.678], [8.951, 4.081, 3.029], [0.154, 6.397, 3.609]], "O": [[9.794, 8.452, 1.495], [7.166, 9.879, 2.433], [1.544, 7.051, 0.688], [7.942, 0.087, 7.434], [6.778, 4.152, 4.503], [3.183, 9.757, 4.685], [3.271, 4.671, 7.593], [0.51, 3.388, 7.178], [9.271, 7.309, 6.088], [1.056, 8.423, 4.93], [8.553, 5.637, 8.139], [4.404, 3.215, 2.019], [1.637, 4.347, 9.702], [8.763, 9.587, 4.483], [6.512, 4.106, 9.141], [0.393, 1.117, 8.037], [6.641, 2.026, 1.757], [4.074, 4.673, 10.208], [4.165, 0.631, 1.59], [9.18, 6.024, 1.278], [6.337, 9.116, 4.894], [7.09, 8.494, 10.136], [1.316, 9.97, 2.333], [6.024, 5.211, 6.549], [3.249, 5.654, 2.341], [2.305, 7.136, 8.37], [7.04, 7.631, 7.228], [9.421, 1.22, 2.733], [6.142, 1.181, 9.065], [9.132, 4.687, 5.64]], "Si": [[0.369, 7.022, 5.208], [7.739, 1.088, 8.728], [4.335, 2.568, 5.376], [0.608, 3.536, 0.492], [5.68, 5.131, 10.164], [7.482, 8.96, 3.679], [5.146, 1.858, 2.386], [2.803, 6.156, 7.168], [6.442, 6.538, 2.397], [4.972, 1.248, 7.906], [5.431, 5.062, 4.762], [1.615, 8.568, 1.335], [8.37, 4.6, 1.505], [1.693, 2.177, 4.745], [4.044, 7.075, 2.569], [1.761, 9.691, 5.563], [9.364, 0.843, 4.381], [8.331, 3.693, 4.569], [0.323, 4.679, 3.243], [8.748, 7.153, 7.628], [9.375, 7.136, 2.416], [0.501, 4.486, 6.03], [5.548, 8.01, 10.106], [5.66, 6.578, 7.461]]}}, "run_times": ["melt and quench on the learned potential PET-MAD-S 1.6 (with VASP's single points, to correct its pressure), 6 runs (98 to 100 atoms): 4,828 to 5,605 s each on 4 vCPUs (AMD EPYC).", "r²SCAN+rVV10 relaxation in VASP, 6 runs (98 to 100 atoms): 164 to 271 s each on 16 vCPUs (AMD EPYC, Intel Xeon).", "r²SCAN response to a field in VASP, 4 runs (98 to 100 atoms): 365 to 1,115 s each on 16 vCPUs (AMD EPYC, Intel Xeon).", "r²SCAN+rVV10 force constants in VASP, 4 runs (98 to 100 atoms): 310 to 391 s each on 16 vCPUs (AMD EPYC, Intel Xeon).", "r²SCAN+rVV10 elastic constants in VASP, 6 runs (98 to 100 atoms): 444 to 732 s each on 16 vCPUs (AMD EPYC, Intel Xeon).", "HSE06 levels in VASP, 4 runs (98 to 100 atoms): 71 to 93 s each on 16 vCPUs (AMD EPYC, Intel Xeon).", "r²SCAN optical spectrum in VASP, 4 runs (98 to 100 atoms): 349 to 726 s each on 16 vCPUs (AMD EPYC)."]}